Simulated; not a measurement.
{"fragment": "CH3CNCH3", "formula": "C3H6N", "face": "CsCl-type RuSi(110)", "about": "Part of a network of reactions for the thermal atomic layer deposition of RuSi on itself. The slab was cut from the crystal at rev-vdW-DF2's lattice (a = 2.931 Å), and is 6.3 Å thick, with its lowest 50% of atoms held and Ru and Si outermost. In rev-vdW-DF2 it had the lowest surface energy of 8 endings of 5 low-index faces that aren't polar, each in its smallest cell, at chemical potentials midway between those of the film's equilibria with its two neighbouring solids. In rev-vdW-DF2's tests of this slab with Cl, CO and an adatom, a finer k-mesh than the energies' moved an energy of adsorption by up to 0.03 eV (1.5%), a wider cell (where the site was the same) by 0.02 eV (1.1%), and more held layers by 0.04 eV (2.2%), where the percentages are of those energies' mean size. The film is taken to be this form of the crystal, though it may grow in another, or be amorphous.", "method": "Plane-wave PAW DFT. rev-vdW-DF2 made the structures and vibrations, from starts that learned potentials proposed, and r²SCAN+rVV10, optB88-vdW and RPBE are single points on those structures. optB88-vdW is close kin to rev-vdW-DF2, so their agreement shows little, and RPBE has no dispersion, so it binds large fragments too weakly. A star marks what is adsorbed. Each fragment is alone in its cell on a clean face, where a film that grows is crowded and rough. Energies are electronic, with no zero-point energy unless they say so. The slab is Ru32Si32, with its lowest 32 atoms held, in a cell of 0.97 nm² by 22.5 Å, with a dipole correction. Its k-mesh is 2×2 shifted for structures and 3×3 for energies, which are extrapolated from a Gaussian smearing of 0.2 eV. Each energy had a search for lower electronic states. rev-vdW-DF2's also tested for a magnet, and the other methods have spin only where it found one. Free molecules and solids were relaxed in rev-vdW-DF2 too, in cells and meshes of their own, and each method has one cutoff for them and the slab. Atoms count as bonded within 1.22 times the sum of their covalent radii plus 0.1 Å, and hollows of different stacking aren't told apart. Wavenumbers are with the slab held still, so by the reduced mass the stretch of a bond to one of its atoms is too low, by up to about half where that atom is much the lighter.", "search": "The learned potential PET-MAD relaxed 112 starts, which were made by docking it at random sites. It then tried 64 changes to the lowest. Another learned potential relaxed 144 more starts. DFT relaxed 5 of the proposed structures.", "known_errors": ["Against 9 binding energies of H, O and small molecules on Ru, Rh and Ir, derived from measurements, the mean absolute error was 0.33 eV (29% of the mean size) in rev-vdW-DF2, 0.49 (43%) in r²SCAN+rVV10, 0.33 (29%) in optB88-vdW and 0.29 (25%) in RPBE. In rev-vdW-DF2, all of them were too strong. RPBE's error is mostly that of NH₃ and two alkanes, which it binds too weakly or not at all. In rev-vdW-DF2, 7 differences between them of over 0.2 eV (0.61 on average) were 25% off, and 100% had the right sign. So rev-vdW-DF2 missed our pass mark (0.2 eV and 25%, with differences under 50% off and 85% right in sign). Trends between faces are barely tested. No measured case had a halogen, a precursor or a large ligand, or was on Mo or a compound.", "A random 75 early fragments were searched again, about three times as hard and from another seed. In rev-vdW-DF2 that found a state over 0.1 eV lower (3% of a mean formation energy) in 6 of them, by at most 0.8 eV. The larger ones among them had had about 50 to 65 starts on PET-MAD, where later ones have 112."], "formation_energy_eV": {"reaction": "3 CH4(g) + NH3(g) → CH3CNCH3* + 4.5 H2(g)", "rev-vdW-DF2": 2.51, "r²SCAN+rVV10": 2.97, "optB88-vdW": 2.48, "RPBE": 3.85, "range": "1.37 eV, 46% of their mean size (0.49 eV without RPBE)", "signs": "agree"}, "in_rev-vdW-DF2": {"bonded": "C to 1 Ru; N to 1 Ru", "bonds_to_the_slab_Å": {"C5–Ru(s)": [2.08], "N6–Ru(s)": [2.13]}, "own_bonds_Å": {"C1–C5": 1.5, "C5–N6": 1.3, "N6–C7": 1.46}, "bader_charge_e": -0.23, "bader_charges_e": {"C1": 0.01, "C5": 0.44, "N6": -1.16, "C7": 0.33}, "work_function_eV": {"clean": 5.14, "with_it": 4.2}, "d_band_centre_of_the_bonded_atoms_when_clean_eV": -1.33, "largest_move_of_a_slab_atom_Å": 0.16, "wavenumbers_cm-1": "30 57 92 104 136 212 264 267 361 472 637 891 946 1025 1057 1080 1118 1324 1369 1401 1416 1431 1444 1524 2921 2934 2979 2991 3020 3052", "poses_and_their_eV_above_it_on_the_structures_mesh": [["C to 1 Ru; N to 1 Ru", 0.0], ["C to 1 Ru; N to 1 Si", 0.07], ["C to 2 Ru; N to 1 Ru and 1 Si", 0.13], ["C to 1 Ru and 1 Si; N to 1 Ru and 1 Si", 0.38]], "structure_Å": "C1 0.00 0.00 3.16; H2 -0.84 0.58 3.58; H3 0.81 0.70 2.92; H4 0.35 -0.70 3.94; C5 -0.46 -0.72 1.92; N6 -1.21 -1.78 1.95; C7 -1.74 -2.42 3.15; H8 -2.84 -2.39 3.12; H9 -1.44 -3.48 3.15; H10 -1.39 -1.94 4.07; Ru(s) 0.00 -0.09 -0.01; Ru(s) -1.63 -2.40 -0.04"}, "run_times": ["a search for a fragment's poses with the learned potential PET-MAD (74 atoms): 637 s on 16 vCPUs (Intel Xeon).", "relaxations with a learned potential, and not DFT (74 atoms): 18 s on one shared H100.", "rev-vdW-DF2 relaxation of a slab, 6 runs (64 to 74 atoms): 22 to 157 s each on 16 vCPUs (AMD EPYC, Intel Xeon).", "rev-vdW-DF2 single point on a slab, with a search for lower electronic states, 4 runs (64 to 74 atoms): 13 to 792 s each on 16 vCPUs (AMD EPYC, Intel Xeon).", "r²SCAN+rVV10 single point on a slab, with a search for lower electronic states, 2 runs (64 to 74 atoms): 57 to 78 s each on 16 vCPUs (AMD EPYC).", "optB88-vdW single point on a slab, with a search for lower electronic states, 2 runs (64 to 74 atoms): 25 to 26 s each on 16 vCPUs (AMD EPYC).", "RPBE single point on a slab, with a search for lower electronic states, 2 runs (64 to 74 atoms): 15 to 20 s each on 16 vCPUs (AMD EPYC).", "rev-vdW-DF2 force constants of an adsorbate by finite differences in the DFT code, 2 runs (74 atoms): 255 to 330 s each on 16 vCPUs (AMD EPYC)."]}